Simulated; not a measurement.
{"property": "binding of a point defect to a dislocation", "host": "GaAs", "host_structure": "zinc-blende", "dislocation": "30° Shockley partial", "burgers_vector": "1/6⟨112⟩, 2.31 Å long", "line": "⟨110⟩", "glide_plane": "{111}", "core": "Ga core", "form": "glide set, with its core atoms paired along the line", "defect": "Ge in place of As", "series": ["Substitutes for As, and its vacancy, at the 30° Shockley partial (Ga core) in GaAs, by defect", "Ge in place of As at the dislocations of GaAs, by dislocation"], "definition": "The defect's energy in the perfect crystal less that at its best place found at the core, each over the same cell without it, so that a positive value means attraction. The defect is defined by the atoms added and removed, and may take any shape. The main value has the Fermi level at the middle of each method's own gap, and on each side the charge that HSE06 makes stable there, among those found. The cores' own bands keep their filling.", "cell": "A periodic cell of 576 atoms, 16.0 Å long along the line, has two straight dislocations of opposite sign, joined by a ribbon of intrinsic stacking fault. Each lies 19 Å from the nearest other, and the cell was strained to cancel its mean stress, except along the line. The two cores are chemically unlike, and can carry opposite charges, which shifts each one's electrostatic potential. One dislocation takes the defect.", "method": "Plane-wave PAW DFT in our DFT code, at 0 K, with no vibrations or spin–orbit coupling. Every run has a cutoff of 330 eV (the middle of its fade, and below the program's default for many elements), with our DFT code's larger frozen core for As, and Gaussian smearing of 0.01 eV. r²SCAN relaxed the structures, at its own lattice. The values in HSE06 and a dielectric-dependent r²SCAN hybrid (8.6% exact exchange, which is 1/ε∞ in r²SCAN) are single points on those. Each supercell's energy follows our DFT code's search for lower electronic states, magnetic ones included. The reference is a perfect supercell of 576 atoms with the same length along the line. Forces are under 0.02 eV/Å, at the k-point (¼, ¼, ¼). Charged cells have Kumagai and Oba's correction, with r²SCAN's static permittivity (a mean of 13.7), and the two cells are aligned by the potential at the atoms farthest from the cores. A charge counts only where our own test finds its carriers bound to the defect, and not spread through the cell or along a core. A carrier that only a hybrid's own relaxation would trap is missed.", "search": "At the core the learned potential PET-MAD made 68 relaxations, from unlike sites and from random leaps. At each charge of the main search another learned potential relaxed 48 starts. DFT relaxed 32 structures: the lowest of those and some sites picked for their strain or bonding, and at other charges its own lowest and some with a bond opened. The perfect crystal was searched likewise, with 3 in DFT.", "known_errors": "This kind of calculation missed its small check against measurements. In Si, r²SCAN binds neutral O 44% and neutral B 90% more strongly than measured, and neutral Au 53% more weakly, though measurements average over sites. A weaker check of sites, mostly against images of nitride alloys, passed with 9 of 10: in eight cases in GaN, AlN and diamond (four from one experiment) r²SCAN puts the solute on the observed side of the core, as its size alone would, and in GaN it picks the dislocation that gathers more Al, but not the one that gathers more Mg. Binding energies in other hosts, and the charge levels, are unchecked. In 15 repeats, a cell with 1.8 times the atoms changed r²SCAN's binding by 0.025 eV (3%) on average, and by up to 0.08 eV (20%) for a charged dopant in GaAs. In 5, a longer line changed it by 0.016 eV (1%) on average. In 29 random cases, two searches from different seeds, one twice as wide and neither with exchanges of atoms, gave main values within 0.05 eV in 25. For a vacancy and an interstitial in SiC they differed by 0.6 and 0.7 eV (19 and 66%). In 6 cases the energy at some charge differed by over 0.1 eV, so the other charges and the levels are less sure. On 67 bindings in 14 semiconductors, r²SCAN in VASP differed by 0.024 eV (2%) on average, and at most by 0.18 eV (43%), for Cu in InP. That leaves out five in which VASP ended in another spin state, and those in which it gave no value. In 58 tests of r²SCAN, PBEsol and RPBE on small cells, these settings gave forces within 0.5% of those at 600 eV with the default cores.", "doubts": ["A charged defect's binding here includes the electrostatic potential of a charged line, which depends on the distance to the other core, and in a real crystal on its screening.", "Some of these results are doubtful; see the notes after them."], "charge": {"at_the_core": 1, "in_the_perfect_crystal": -1}, "binding_energy_eV": {"r²SCAN": -0.02, "HSE06": 0.07, "dielectric-dependent r²SCAN hybrid": 0.01}, "agreement": "At least one is within 0.03 eV of zero, so the sign is unsure. They span 0.09 eV, or 270% of their mean size.", "by_charge": {"+3": {"r²SCAN at the core": "4 Ga at 2.36–2.49 Å, 0.0 μB, but not stable while the clean core is neutral, so the core itself may hold these carriers", "r²SCAN in the perfect crystal": "not calculated"}, "+2": {"r²SCAN at the core": "4 Ga at 2.36–2.50 Å, 1.0 μB, but not stable while the clean core is neutral, so the core itself may hold these carriers", "r²SCAN in the perfect crystal": "not calculated"}, "+1": {"r²SCAN at the core": "4 Ga at 2.36–2.50 Å, 0.0 μB", "r²SCAN in the perfect crystal": "leaves holes in a band"}, "0": {"r²SCAN at the core": "4 Ga at 2.40–2.47 Å, 1.0 μB", "r²SCAN in the perfect crystal": "leaves holes in a band"}, "−1": {"r²SCAN at the core": "4 Ga at 2.39–2.48 Å, 0.0 μB", "r²SCAN in the perfect crystal": "4 Ga at 2.40 Å, 0.0 μB", "binding_eV": {"r²SCAN": 0.06, "HSE06": 0.07}}}, "charge_levels": {"about": "Transitions between the charges that count, in eV above the perfect crystal's valence edge, so with no shallow, hydrogen-like ones. HSE06 has only the charges that r²SCAN makes stable in or near its gap, at the core or in the crystal. The core's are given only within the window in which the clean core stays neutral, as judged by the clean array's bands and by opening a bond to trap two carriers.", "r²SCAN": {"crystal's_gap": 0.96, "in_the_perfect_crystal": "none found", "window": [0.18, 0.88], "at_the_core": {"+1/−1": 0.44}, "binding_eV_with_the_Fermi_level_at_the_window's_ends": [0.58, 0.06]}, "HSE06": {"crystal's_gap": 1.36, "in_the_perfect_crystal": "none found", "window": [0.42, 1.27], "at_the_core": {"+1/−1": 0.68}, "binding_eV_with_the_Fermi_level_at_the_window's_ends": [0.6, 0.07]}}, "by_place": {"about": "r²SCAN's binding at each unlike place that it relaxed, with the charge −1 there and in the perfect crystal. It leaves out 1 where the defect didn't hold that charge or the other dislocation changed, which may be lower.", "columns": ["x from the core's middle (Å)", "y", "the clean site's volume (% over the crystal's)", "nearest atoms", "binding (eV)"], "rows": [[-0.5, -3.5, 4.4, "4 Ga at 2.39–2.48 Å", 0.06], [-0.5, -3.5, 5.6, "4 Ga at 2.39–2.48 Å", 0.05], [8.8, -10.2, 0.1, "4 Ga at 2.40 Å", 0.02, "between the dislocations"], [5.6, -0.3, 0.5, "4 Ga at 2.40–2.42 Å", -0.08], [2.0, -0.3, 9.2, "4 Ga at 2.41–2.45 Å", -0.16], [-1.1, 6.3, -2.5, "4 Ga at 2.37–2.39 Å", -0.2], [2.2, -0.4, 0.6, "4 Ga at 2.37–2.42 Å", -0.28]]}, "structures_in_r²SCAN": {"about": "Of the main states. Atoms are given in Å from the guest, with z along the line, and at the core y normal to {111}. The crystal's nearest neighbours are 2.45 Å apart. A Löwdin charge depends on its basis, and suits only a comparison of the two places.", "clean_core": {"period_ang": 8.02, "in_8.02_ang_of_line": {"rings_of_3_4_5_or_7_atoms": {"5": 3}, "atoms_without_their_four_usual_neighbours": {"Ga bonded to 3 As and 1 Ga": 2}}, "shortest_and_longest_bonds_ang": {"Ga–As": [2.41, 2.56], "Ga–Ga": [2.48, 2.48]}, "least_and_greatest_bond_angle_deg": [88, 129]}, "at_the_core": {"ang_from_the_core's_middle": 2.1, "side": "level with its middle", "clean_site's_Voronoi_volume_percent_over_the_crystal's": 0.6, "clean_site's_neighbours": {"Ga": 4}, "electron's_potential_energy_at_the_clean_site_over_the_far_atoms'_eV": 0.31, "nearest_atoms": "4 Ga at 2.36–2.50 Å", "ang_off_its_site": 0.2, "host_atoms_that_moved_over_0.3_bonds": 1, "Lowdin_charge_e": -0.17, "moment_added_to_the_cell_muB": 0.0, "charge_correction_eV": 0.06, "atoms": ["Ge 0.00 0.00 0.00", "Ga -2.04 1.08 0.46", "Ga 1.20 0.89 -1.90", "Ga -0.26 -2.40 -0.30", "Ga 1.06 0.88 2.09", "As 0.90 -3.26 1.72", "As 3.39 0.02 2.04", "As 0.06 0.00 -3.99", "As 1.38 3.35 -1.68", "As 3.47 0.01 -2.01", "As -2.05 3.48 0.58", "As 0.91 -3.28 -2.29", "As -0.10 0.08 4.13", "Ga -2.00 1.08 -3.50", "As -2.61 -3.20 -0.69", "Ga 0.28 4.20 0.37", "As -4.14 0.04 0.97", "As 1.34 3.33 2.36"]}, "in_the_perfect_crystal": {"nearest_atoms": "4 Ga at 2.40 Å", "ang_off_its_site": 0.0, "host_atoms_that_moved_over_0.3_bonds": 0, "Lowdin_charge_e": -0.16, "moment_added_to_the_cell_muB": 0.0, "charge_correction_eV": 0.05, "atoms": ["Ge 0.00 0.00 0.00", "Ga -1.13 0.80 1.96", "Ga -1.13 0.80 -1.96", "Ga 2.26 0.80 0.00", "Ga 0.00 -2.40 0.00", "As -0.01 0.01 4.01", "As -0.01 0.01 -4.01", "As 1.15 -3.28 2.00", "As 2.33 3.27 0.00", "As 3.48 0.01 2.00", "As -2.31 -3.28 0.00", "As -3.47 0.01 -2.02", "As -3.47 0.01 2.01", "As -1.16 3.27 2.01", "As 3.48 0.01 -2.00", "As -1.16 3.27 -2.02", "As 1.15 -3.28 -2.00"]}}, "notes_on_the_results": {"doubts": ["r²SCAN's value is between the two unlike charges that HSE06 makes stable. Between its own stable charges it's 0.06 eV."]}, "run_times": ["r²SCAN relaxation of the host alone in the dipole's cell, with a search for lower electronic states, in our DFT code (576 atoms): 48 s on one H200.", "a search of a defect's sites and shapes, with the learned potential PET-MAD, 2 runs (576 atoms): 145 to 234 s each on 16 vCPUs (Intel Xeon).", "r²SCAN relaxation of the defect in the dipole's cell, with a search for lower electronic states, in our DFT code, 32 runs (576 atoms): 46 to 289 s each on one H100.", "relaxations with a learned potential, and not DFT, 8 runs (576 atoms): 3 to 15 s each on one shared H100.", "r²SCAN relaxation of the host after the guest has left, in the dipole's cell, with a search for lower electronic states, in our DFT code, 4 runs (576 atoms): 66 to 95 s each on one H100.", "HSE06 single point of the defect in the dipole's cell, with a search for lower electronic states, in our DFT code, 3 runs (576 atoms): 98 to 102 s each on one H100.", "HSE06 single point of the host alone in the dipole's cell, with a search for lower electronic states, in our DFT code (576 atoms): 93 s on one H100.", "r²SCAN relaxation of carriers that the clean core traps, in the dipole's cell, with a search for lower electronic states, in our DFT code, 2 runs (576 atoms): 45 to 261 s each on one H200.", "HSE06 single point of carriers that the clean core traps, in the dipole's cell, with a search for lower electronic states, in our DFT code (576 atoms): 93 s on one H200.", "dielectric-dependent r²SCAN hybrid single point of the defect in the dipole's cell, with a search for lower electronic states, in our DFT code (576 atoms): 128 s on one H100.", "dielectric-dependent r²SCAN hybrid single point of the host alone in the dipole's cell, with a search for lower electronic states, in our DFT code (576 atoms): 113 s on one H200.", "r²SCAN relaxation of the host alone in the perfect supercell, with a search for lower electronic states, in our DFT code (576 atoms): 41 s on one H100.", "r²SCAN relaxation of the defect in the perfect supercell, with a search for lower electronic states, in our DFT code, 3 runs (576 atoms): 55 to 102 s each on one H100.", "HSE06 single point of the defect in the perfect supercell, with a search for lower electronic states, in our DFT code (576 atoms): 100 s on one H100.", "HSE06 single point of the host alone in the perfect supercell, with a search for lower electronic states, in our DFT code (576 atoms): 87 s on one H200.", "dielectric-dependent r²SCAN hybrid single point of the defect in the perfect supercell, with a search for lower electronic states, in our DFT code (576 atoms): 126 s on one H100.", "dielectric-dependent r²SCAN hybrid single point of the host alone in the perfect supercell, with a search for lower electronic states, in our DFT code (576 atoms): 114 s on one H200."]}